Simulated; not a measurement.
{"formula": "BaPdZn3", "space_group": "Pm-3m", "property": "plasma frequency and Fermi velocity", "method": {"name": "r²SCAN", "program": "The DFT code and BoltzTraP2 26.3.1", "known_error": "In our tests on 28 metals, its plasma frequencies missed the measured ones by 13% in the median and were mostly too high, most of all in the magnets Fe and FeSn, at 1.7 and 2.6 times the measured."}, "notes": ["BoltzTraP2 interpolated the bands from 3080 irreducible k-points. The sums over the Fermi surface are at 300 K, without spin–orbit coupling. The plasma frequency is Drude's, unscreened. All electrons are taken to have one mean free path λ, which isn't calculated. Correlations that make electrons heavier are left out."], "values": {"plasma_frequency_eV": 3.02, "rms_fermi_velocity_1e5_m_per_s": 4.83, "resistivity_times_mean_free_path_1e-16_ohm_m2": 29.6}, "structure": {"cell": {"a": 4.891}, "sites": [["Ba", "1a", 0, 0, 0], ["Pd", "1b", 0.5, 0.5, 0.5], ["Zn", "3c", 0, 0.5, 0.5]], "relaxed_in": "r²SCAN", "starting_structure": "a calculated one from the Alexandria database"}, "ground_state": {"method": "r²SCAN", "program": "dft", "energy_above_hull_meV_per_atom": 74, "magnetic_order": "none"}, "notes_on_the_results": {"notes": ["On their own k-mesh, these sums have 0.35 states per eV and atom at the Fermi level."]}, "run_times": {"this_property": ["r²SCAN single point with band energies, 8 runs (5 atoms, 500 k-points): from 7 s (bands at 40 k-points) to 42 s (bands at 320 k-points) on 4 vCPUs (Intel Xeon), summing to 3.3 min.", "r²SCAN single point with band energies, 5 runs (5 atoms, 500 k-points): from 7 s (bands at 440 k-points) to 15 s (bands at 1,027 k-points) on 16 vCPUs (Intel Xeon), summing to 57 s.", "BoltzTraP2, band interpolation and Boltzmann transport, 6 runs (5 atoms, 5 bands): from 7 s (40 irreducible k-points) to 2.9 min (3,080 irreducible k-points) on 4 vCPUs, summing to 4.0 min.", "Together these used 44 vCPU-minutes."]}}